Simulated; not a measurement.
{"formula": "FeRh2Pd", "space_group": "P4/mmm", "property": "Bader charges", "method": {"name": "r²SCAN, with Bader's analysis of the density", "program": "our DFT code", "known_error": "In our tests on over 100 crystals, our DFT code's and VASP's mean charges of an element differed by 0.01 e in the median, and by about 0.3 e at most, in perchlorates, where our DFT code's match a calculation with all the electrons."}, "notes": ["A Bader charge is not an oxidation state: in a salt it's usually smaller, and in an alloy it also counts how the atoms share the space.", "Our own script averages the atoms' charges, and gives any maximum of the density on a bond between two like atoms of a non-metal or metalloid to those atoms.", "Electrons between the atoms, as in an electride, count as an atom's unless the density has a maximum there.", "The remaining notes are on the crystal's structure and ground state.", "r²SCAN puts the magnetic metals Cr, Fe and Co too low in energy beside many of their compounds, so one that has been made can seem unstable, most of all where that element is among its competing phases.", "r²SCAN can give a metal moments that are too large, or that the real one lacks, and can choose the wrong order."], "caution": "The crystal's structure or ground state is in some doubt; see the notes after the results.", "structure": {"cell": {"a": 2.749, "c": 7.278}, "sites": [["Fe", "1a", 0, 0, 0], ["Rh", "2h", 0.5, 0.5, 0.2293], ["Pd", "1b", 0, 0, 0.5]], "relaxed_in": "r²SCAN", "starting_structure": "a calculated one from the Alexandria database"}, "values": {"mean_charges_e": {"Fe": 0.68, "Rh": -0.3, "Pd": -0.08}, "mean_basin_volumes_Å3": {"Fe": 9.8, "Rh": 15.2, "Pd": 14.8}}, "ground_state": {"method": "r²SCAN", "program": "our DFT code", "energy_above_hull_meV_per_atom": 89, "magnetic_order": "antiferromagnetic"}, "notes_on_the_results": {"notes": ["The remaining notes are on the crystal's structure and ground state.", "A non-collinear magnetic order, of which none was calculated, is likely to be lower.", "In its magnetic order, a distortion shifts atoms by up to 0.03 Å, which is averaged out in the structure that is given."]}, "run_times": {"this_property": ["Our DFT code, r²SCAN single point with Bader charges (16 atoms, 400 k-points, spin-polarised): 80 s on 16 vCPUs (Intel Xeon)."]}}